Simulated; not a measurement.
{"formula": "CsPbBr3", "space_group": "Pnma", "property": "relaxed structure and ground state", "method": {"name": "rVV10", "program": "VASP 6.6.1", "in_general": "The crystal is relaxed with density functional theory in VASP, a plane-wave PAW code, using rVV10, a nonlocal van der Waals functional, with spin. DFT starts from a learned potential's guess (PET-MAD or PET-OMat) where that lies near the starting structure, and from the starting structure too where the guess goes far. A few collinear magnetic orders are tried wherever a moment survives, and the relaxation keeps the starting symmetry unless such an order lowers it. All this is at 0 K, for perfectly ordered crystals, without zero-point energy, spin–orbit coupling or a Hubbard U. VASP gives the energies, forces and stresses, and our own optimiser moves the atoms and the cell, with the stress corrected for the finite cutoff.", "caveats": ["Spin–orbit coupling, which is left out, may narrow this gap. In our tests on 186 insulators with lead, pooled over methods from PBE and r²SCAN to hybrids and G₀W₀, it took 0.3 eV off the gap in the median, and up to 1.4."]}, "structure": {"cell": {"a": 8.614, "b": 11.844, "c": 7.803}, "sites": [["Cs", "4c", 0.0853, 0.25, 0.4661], ["Pb", "4a", 0, 0, 0], ["Br", "4c", 0.4933, 0.25, 0.5805], ["Br", "8d", 0.1895, 0.5406, 0.6768]], "relaxed_in": "rVV10", "starting_structure": "a measured one from the Crystallography Open Database", "before_relaxation": {"space_group": "Pnma", "cell": {"a": 8.244, "b": 11.735, "c": 8.198}, "sites": [["Cs", "4c", 0.031, 0.25, 0.493], ["Pb", "4a", 0, 0, 0], ["Br", "4c", 0.4963, 0.25, 0.5455], ["Br", "8d", 0.2065, 0.5239, 0.7061]]}}, "values": {"volume_Å3_per_atom": 39.8, "density_g_per_cm3": 4.84, "formation_energy_eV_per_atom": -1.323, "band_gap_eV": 2.05, "least_direct_gap_eV": 2.05, "magnetic_order": "none"}, "measured": ["Measured at an unlisted temperature: a = 8.244 Å, b = 11.735 Å and c = 8.198 Å (Stoumpos et al., Crystal Growth & Design, 2013; COD 4510745). The relaxed volume is 0.4% larger. In the measured cell, the relaxed fractional coordinates put every atom within 0.50 Å of its measured place."], "notes_on_the_results": {"notes": ["Relaxed CsPbBr₃: space group Pnma, 20 atoms in the primitive cell, 39.80 Å³ per atom, 4.84 g/cm³", "Neighbours: Cs has 9 Br at 3.60 to 4.34 Å [1 more Br at 5.18 Å]. Pb has 6 Br (2 at 3.03, 2 at 3.04 and 2 at 3.05 Å) [PbBr₆ octahedron, angles 86 to 94°]. Br1 has 2 Pb at 3.03 Å (156° apart) and 3 Cs (2 at 3.63 and 1 at 4.34 Å). Br2 has 2 Pb at 3.04 and 3.05 Å (145° apart) and 3 Cs (1 at 3.60, 1 at 3.87 and 1 at 3.92 Å).", "DFT ends in this structure both from the starting structure and from a learned potential's guess.", "Formation energy: −1.323 eV per atom, from bcc Cs (space group Im-3m), fcc Pb (space group Fm-3m) and solid Br₂ (space group Cmce).", "Magnetism: no moments survive from a start with parallel spins.", "Band gap (rVV10): 2.05 eV, direct, at Γ. Spin–orbit coupling, which is left out, may narrow this gap. In our tests on 186 insulators with lead, pooled over methods from PBE and r²SCAN to hybrids and G₀W₀, it took 0.3 eV off the gap in the median, and up to 1.4."]}, "run_times": {"this_calculation": ["VASP, rVV10 single point, 2 runs (20 atoms, 8 k-points, spin-polarised, light settings): 73 to 94 s each on 32 vCPUs.", "The learned potential PET-OMat, finite-difference Hessian to precondition DFT's relaxation, 3 runs (20 atoms): 9 to 11 s each on 4 vCPUs (AMD EPYC), summing to 30 s.", "VASP, rVV10 relaxation, 3 runs (20 atoms): from 7.0 min (24 k-points, 3 steps) to 9.3 min (8 k-points, 8 steps) on 32 vCPUs, summing to 26 min.", "VASP, rVV10 single point with band energies (20 atoms, 18 k-points, bands at 51 k-points): 6.5 min on 32 vCPUs (AMD EPYC).", "Together these used 19 vCPU-hours."]}}